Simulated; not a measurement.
{"formula": "RbMnThS4", "space_group": "P-1", "property": "band gap", "method": {"name": "HSE06, without phonons or spin–orbit coupling, but for the values that name the coupling", "program": "dft", "known_error": "In our tests on 44 magnetic insulators of 3d metals, HSE06 missed the measured gap, mostly an edge of absorption, by 0.7 eV on average, and was usually too wide."}, "notes": ["Whether the gap is direct is judged in the zone of the magnetic cell, which is twice as large as the crystal's primitive cell and folds its bands.", "HSE06 can hold up moments and open a false gap in a compound that is really a metal, as many with one d electron or a mixed valence are.", "That is with the moments along c, and is only an estimate, since a magnet's band edges may be other states in the two methods.", "The remaining notes are on the crystal's structure and ground state.", "r²SCAN+rVV10 can choose the wrong magnetic order, or give one to a crystal that really has none."], "values": {"band_gap_eV": 1.17, "gap_type": "indirect", "least_direct_gap_eV": 1.2, "band_gap_with_spin_orbit_eV": 1.17}, "structure": {"cell": {"a": 6.268, "b": 6.733, "c": 9.082, "alpha": 71.65, "beta": 89.48, "gamma": 85.54}, "sites": [["Rb", "2i", 0.2491, 0.2397, 0.057], ["Mn", "2i", 0.2373, 0.7201, 0.6819], ["Th", "2i", 0.2776, 0.2488, 0.5583], ["S", "2i", 0.0067, 0.5119, 0.2984], ["S", "2i", 0.2445, 0.9292, 0.8329], ["S", "2i", 0.265, 0.9279, 0.4236], ["S", "2i", 0.4905, 0.5232, 0.2867]], "relaxed_in": "r²SCAN+rVV10", "starting_structure": "a calculated one from the Alexandria database"}, "ground_state": {"method": "r²SCAN+rVV10", "program": "dft", "energy_above_hull_meV_per_atom": 90, "band_gap_eV": 0.44, "band_gap_with_spin_orbit_eV": 0.44, "magnetic_order": "antiferromagnetic"}, "notes_on_the_results": {"notes": ["Spin–orbit coupling doesn't change the gap in r²SCAN+rVV10 on this structure, and so is taken not to change HSE06's.", "The remaining notes are on the crystal's structure and ground state.", "The crystal's relaxation began in space group P2_1/m with 14 atoms in the primitive cell, and didn't keep that symmetry."]}, "run_times": {"this_property": ["HSE06 single point with band energies (28 atoms, 12 k-points, bands at 9 k-points, spin-polarised): 41 s on 32 vCPUs (AMD EPYC)."]}}